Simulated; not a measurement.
{"material": "amorphous Ge₃₉Ba₃₇Si₂₄ oxide", "nominal_atomic_percent": {"Ba": 14.07, "Ge": 14.83, "O": 61.98, "Si": 9.13}, "how_its_cells_were_made": "The learned potential PET-MAD-S 1.6 cooled 6 melts of about 100 atoms (starting temperature 3700 to 4300 K) at 81 to 95 K/ps, with its pressure corrected to DFT's, to 45% of their starting temperature, and then to 300 K in a few ps. VASP, in r²SCAN+rVV10 without spin, then relaxed each glass's atoms and volume at 0 K. Springs kept the hot anions from pairing. So fast a quench leaves more disorder than a real glass has, and the composition may really crystallise or unmix.", "cell": "Number 3 of 6. One cell's values scatter about the glass's.", "atoms_in_the_cell": {"Ba": 14, "Ge": 15, "O": 62, "Si": 9}, "structure": {"method": "A learned potential's quench, last relaxed in r²SCAN+rVV10 by our DFT code.", "cubic_cell_side_angstrom": 11.709, "positions_angstrom": {"Ba": [[9.39, 6.55, 5.67], [1.35, 4.14, 11.15], [6.16, 2.97, 0.28], [3.58, 10.1, 5.84], [5.76, 7.34, 1.61], [10.12, 0.13, 4.13], [1.65, 6.1, 7.37], [7.89, 3.17, 7.6], [5.33, 1.64, 4.57], [3.47, 9.53, 9.92], [11.64, 11.28, 11.37], [8.22, 8.44, 9.08], [10.42, 8.07, 1.41], [3.9, 2.76, 8.06]], "Ge": [[4.18, 5.94, 10.4], [1.34, 3.2, 5.06], [0.29, 9.55, 7.22], [8.07, 0.64, 9.9], [2.0, 7.57, 0.84], [6.77, 4.45, 4.04], [0.44, 5.3, 2.94], [7.06, 10.73, 2.97], [3.43, 1.18, 11.56], [8.8, 5.54, 11.45], [4.26, 10.81, 1.78], [2.15, 1.35, 2.65], [5.67, 6.83, 5.55], [0.41, 8.36, 4.42], [10.39, 5.57, 9.33]], "O": [[8.42, 8.77, 6.5], [10.67, 10.24, 8.15], [4.27, 9.47, 0.75], [11.45, 6.86, 3.82], [5.29, 10.54, 3.22], [3.94, 2.45, 10.57], [10.39, 5.32, 2.25], [5.79, 4.49, 8.53], [3.04, 7.68, 2.28], [8.7, 4.93, 9.76], [8.48, 4.25, 0.94], [8.52, 4.26, 3.73], [7.34, 11.16, 8.78], [3.06, 5.13, 9.36], [9.19, 9.63, 11.14], [10.52, 6.01, 11.1], [7.88, 0.2, 11.57], [5.11, 5.36, 11.7], [7.36, 2.17, 9.79], [9.81, 0.58, 9.49], [0.94, 6.23, 1.31], [6.41, 3.71, 5.55], [0.41, 1.12, 2.48], [4.47, 6.26, 6.79], [7.97, 6.94, 0.22], [0.45, 1.7, 5.51], [7.84, 9.62, 4.11], [9.54, 0.73, 6.81], [4.8, 0.53, 0.87], [11.48, 8.27, 6.1], [4.45, 6.81, 4.19], [1.73, 9.0, 7.96], [1.04, 8.89, 0.33], [2.2, 3.85, 6.38], [6.89, 6.23, 4.36], [2.71, 0.74, 6.66], [11.55, 9.62, 3.45], [3.06, 7.15, 11.18], [2.15, 8.0, 4.74], [0.72, 10.84, 6.03], [0.72, 3.71, 2.0], [2.91, 11.47, 2.82], [2.65, 2.11, 1.16], [0.06, 4.25, 4.46], [10.02, 2.63, 2.37], [2.15, 5.54, 3.63], [7.45, 0.64, 3.32], [10.13, 6.82, 8.18], [2.58, 2.39, 3.98], [0.28, 0.77, 8.0], [2.46, 11.63, 10.95], [11.46, 2.15, 0.1], [4.9, 10.58, 8.01], [5.86, 8.59, 5.57], [5.95, 1.31, 7.27], [6.86, 6.5, 7.08], [9.74, 10.95, 1.61], [5.21, 6.98, 9.28], [6.72, 10.89, 6.14], [7.33, 9.89, 1.43], [0.0, 4.58, 8.9], [5.85, 3.81, 2.77]], "Si": [[5.61, 5.96, 8.0], [10.41, 0.21, 8.01], [7.28, 9.44, 5.65], [6.18, 11.47, 7.61], [2.93, 6.93, 3.72], [1.13, 0.66, 6.59], [8.59, 10.59, 0.56], [11.48, 2.43, 1.65], [9.34, 4.11, 2.35]]}}, "density": {"method": "The volume that VASP's r²SCAN+rVV10 gave after the learned potential's quench.", "known_error": "It was 4% from the measured density (root mean square) in 45 oxide glasses and dense films.", "g_per_cm3": 4.4}, "thermal_conductivity": {"method": "Calculated by the harmonic theory of Allen and Feldman, in r²SCAN+rVV10 without spin, by our plane-wave PAW DFT code. That relaxed the cell's atoms again at its volume, to 0.003 eV/Å, and found its force constants by perturbation theory, at 500 eV and Γ. They were interpolated to 4×4×4 wavevectors, with the long-ranged forces of the Born charges. A mode's diffusivity sums its couplings to the others by the heat flux, and we gave that sum's delta function a Gaussian's standard deviation of 1 meV, which is four spacings of the lower half of the modes. The modes have Bose–Einstein statistics, and the structure is frozen at every temperature. Anharmonicity, the long free paths of sound waves, any electrons' heat and a film's interfaces are left out.", "known_error": "It usually reads low, and it failed its check on films. For about 55 bulk oxide glasses at room temperature, it gave a median 0.8 of the measured value, and 0.65 to 1.1 for eight in ten. About a quarter of those were measured as diffusivities, which we multiplied by our own heat capacities. For 19 oxide and nitride films the median was 0.8 too, but that range was 0.5 to 1.6, and it predicted the changes between one laboratory's films no better than assuming none. In–Zn and In–Ga–Zn oxides read 0.45 to 0.75, and no oxide of Hf or Zr could be checked. Other temperatures are nearly unchecked, and the cold values can be much lower still, as Si₃N₄'s was at 100 K.", "at_300_k_w_per_m_k": 0.439, "along_x_y_and_z_at_300_k_w_per_m_k": [0.442, 0.406, 0.469], "by_temperature_w_per_m_k": {"100 K": 0.292, "150 K": 0.355, "200 K": 0.394, "250 K": 0.42, "300 K": 0.439, "400 K": 0.464, "500 K": 0.479, "600 K": 0.488}}, "dielectric_response": {"method": "Perturbation theory in r²SCAN+rVV10 by our DFT code, on a shifted 2×2×2 mesh, with the ions' part from the harmonic modes at Γ. One soft mode can dominate that part in a cell.", "known_error": "These weren't themselves checked against measurements. In 356 oxide cells both constants were a median 2% above those of a method in VASP, whose static constant erred by about 25% against measured oxides. That one was 1.6 to 1.8 times too high for five of nine films with much La or Zr, and only 0.4 to 0.6 of the four highest measured constants, those of Nb₂O₅, SrTa₂O₆, LaLuO₃ and a bismuth borate.", "electronic_dielectric_constant": 2.9, "static_dielectric_constant": 9.73, "mean_born_charges_e": {"Ba": 2.67, "Ge": 3.15, "O": -1.81, "Si": 3.05}}, "run_times": ["r²SCAN+rVV10 relaxation, perturbation theory with a field and Allen–Feldman sums in our DFT code (100 atoms): 693 s on 16 vCPUs (AMD EPYC)."]}